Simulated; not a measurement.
{"formula": "SrCuOSe", "space_group": "P6_3mc", "property": "magnetocrystalline anisotropy and orbital moments", "method": {"name": "r²SCAN with spin–orbit coupling, in the projected form, by second variation, summed by tetrahedra", "program": "dft", "known_error": "On 20 ferromagnetic metals in our tests, given their measured structures and orders, it had the measured easy direction for 16 and the anisotropy constant within a factor of two for 10, but another order can reverse its sign. r²SCAN has no unique form for spins that can tilt. On 60 random magnets with small cells, in the DFT code but with smearing, older PAW data and coarser k-meshes, the spin–orbit part in its multicollinear form, which we trust less, differed from the projected form's by a median of 21%, and had the other sign for 6. In the projected form, second variation came within 10% of self-consistent runs for 56 of the 58 of those that had both."}, "notes": ["These values belong to the calculated collinear order, which may well not be the real one, and another order would have others.", "The anisotropy is for 0 K, and includes the dipolar energy. We haven't tested the orbital moments against measurements.", "The remaining notes are on the crystal's structure and ground state.", "r²SCAN binds monovalent Cu in oxides too weakly against divalent Cu and the metal, by about 0.1 eV for each Cu atom in our test against measurement. So it makes Cu₂O unstable against CuO and Cu, though the real one is stable."], "caution": "Some of these results are doubtful; see the notes after them.", "values": {"anisotropy_constant_MJ_per_m3": -0.09, "anisotropy_energy_meV_per_magnetic_atom": -0.044, "easy_plane_at_right_angles_to": "c", "direction_is_clear_of_the_k_point_error": true, "spin_magnetisation_T": 0.08, "orbital_moments_μB": {"spins along c": {"Cu": 0.013, "O": 0.001, "Se": -0.001}, "spins along a": {"Cu": 0.039, "O": -0.007, "Se": 0.004}}}, "structure": {"cell": {"a": 3.981, "c": 11.528}, "sites": [["Sr", "2b", "1/3", "2/3", 0], ["Cu", "2a", 0, 0, 0.2225], ["O", "2a", 0, 0, 0.058], ["Se", "2b", "1/3", "2/3", 0.2899]], "relaxed_in": "r²SCAN", "starting_structure": "a calculated one from the Alexandria database"}, "ground_state": {"method": "r²SCAN", "program": "dft", "energy_above_hull_meV_per_atom": 104, "magnetic_order": "ferromagnetic", "kind_of_order_is_decided_in_this_method": false}, "notes_on_the_results": {"notes": ["Spin–orbit coupling is added to the collinear state by second variation. In r²SCAN the spin moments within atomic spheres are Cu 0.28, O 0.12, Se 0.10 μB.", "The spins lie in the plane at right angles to c. Along c they cost 0.044 meV per magnetic atom more, so K = −0.090 MJ/m³, to within about 0.027 from the k-points and how they are summed.", "In meV per magnetic atom, the energy along a less that along c is made of −0.046 from spin–orbit coupling in second variation with smearing, +0.002 from removing the smearing and +0.000 from the dipolar fields between the atoms (without a sample's shape). Half the change in each element's spin–orbit energy is Sr −0.002, Cu −0.136, O +0.006, Se +0.090. That splits what two elements cause together equally between them, and would add up to the first part if second order were exact.", "Orbital moments are means over a site's atoms, projected on orthogonalised (Löwdin) atomic orbitals, in second variation, and positive where parallel to the atom's spin.", "The anisotropy field 2|K|/M would be 2.67 T, but no field, magnetic hardness or energy product is given as a value where μ₀M is under 0.2 T.", "The elements' parts nearly cancel, so second variation may be far off a self-consistent result.", "The dipolar part is summed over the spin density of the run without spin–orbit coupling. It leaves out each atom's field on itself, taking an atom to be all the points that lie nearest to it. With touching spheres as the atoms, it would be +0.001 meV per magnetic atom, in place of +0.000.", "In its projected form, r²SCAN sees the spin density only along the direction that is being tested, so a tilt of the spins away from that direction has no exchange field.", "The finest k-mesh has 10,800 points. The directions' energies are summed on it by tetrahedra, which have no smearing but converge more slowly with the k-mesh. The density, the spin and orbital moments and the elements' shares have a Gaussian smearing of 0.1 eV. The PAW data and the cutoff, of 594 eV, are the defaults of the DFT code.", "The remaining notes are on the crystal's structure and ground state.", "The magnetic order is undecided, since the lowest states are too close to rank with confidence. DFT often gives a metal weak moments that the real one lacks, so this one's may not be real."]}, "run_times": {"this_property": ["r²SCAN single point (8 atoms, 400 k-points, spin-polarised): 21 s on 4 vCPUs (Intel Xeon).", "NumPy and SciPy, dipolar sum over the spin density: 3 s on 4 vCPUs (Intel Xeon).", "r²SCAN single point with force-theorem magnetic anisotropy, continued from the converged state, 2 runs (8 atoms, 400 k-points, spin-polarised): 2.4 min (3,200-point k-mesh for the non-self-consistent bands) and 5.5 min (10,800-point k-mesh for the non-self-consistent bands) on 4 vCPUs (Intel Xeon).", "Together these used 33 vCPU-minutes."]}}